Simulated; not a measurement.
{"formula": "Sc2RuPdC", "space_group": "P4/mmm", "property": "optical response and colour of a metal", "method": {"name": "r²SCAN", "program": "dft", "known_error": "In our tests on 21 metals, its reflectance near 633 nm missed the measured one by 4 percentage points in the median, but by 19 to 28 in copper, TiN and AuAl₂, and in an earlier test by 38 in VN."}, "notes": ["The spectrum is that of independent particles, without local fields or spin–orbit coupling. The free electrons' damping isn't calculated, but taken as 0.1 eV. The transitions between bands are smeared by 0.1 eV, and their lifetimes, which would smooth peaks and dips, are left out.", "A reflectance is a flat surface's at normal incidence, and the colour is that of its mirror reflection in daylight. They and ε are means over polarisations. The film is free-standing and has that mean ε, and the sunlight is AM1.5G. The sphere is far smaller than the wavelength, and a value for a range is a mean over photon energy. The dip is the lowest clear local minimum from 390 to 750 nm, and its place is only rough.", "The lowest plasmon is taken as the first energy at which ε₁ rises through zero with an ε₂ under 2, or under 5 if that zero is sharp. The strongest peak of energy loss can lie far higher. Over 8 eV ε₁ often grazes zero, so the plasmon can be many eV wide, and another zero could have counted. Its energy hasn't been tested against measurement."], "values": {"unscreened_plasma_energy_of_free_electrons_eV": 5.4, "least_unscreened_plasma_energy_over_polarisations_eV": 4.44, "polarisation_of_plasmon_and_onset": "along c", "lowest_plasmon_eV": 9.42, "interband_onset_eV": null, "reflectance_percent": {"450 nm": 38, "550 nm": 40, "633 nm": 49, "650 nm": 51}, "permittivity_at_633_nm": {"ε1": -2.9, "ε2": 9.9}, "dip_in_reflectance": {"wavelength_nm": 470, "reflectance_percent": 37}, "interband_ε2": {"0.5 eV": 55, "0.75 eV": 28, "1 eV": 17, "1.25 eV": 21, "1.5 eV": 15, "2 eV": 9.4, "3 eV": 11, "5 eV": 9.6}, "plasmonic_quality_−ε1/ε2_at_633_nm": 0.29, "colour_CIELAB": {"L*": 70, "a*": 6, "b*": 4, "C*": 7}, "sunlight_absorbed_by_an_opaque_piece_percent": 42, "daylight_through_a_10_nm_film_percent": 41, "width_of_hyperbolic_range_eV": 0.0, "absorption_of_a_small_sphere_in_water_um2_per_um3": {"400 to 700 nm": 21, "700 to 1350 nm": 7.7}, "mean_interband_ε2_from_800_to_2500_nm": 25}, "structure": {"cell": {"a": 4.529, "c": 3.823}, "sites": [["Sc", "2e", 0, 0.5, 0.5], ["Ru", "1a", 0, 0, 0], ["Pd", "1c", 0.5, 0.5, 0], ["C", "1b", 0, 0, 0.5]], "relaxed_in": "r²SCAN", "starting_structure": "a calculated one from the Alexandria database"}, "ground_state": {"method": "r²SCAN", "program": "dft", "energy_above_hull_meV_per_atom": 100, "magnetic_order": "none"}, "notes_on_the_results": {"notes": ["The free electrons' plasma energy is 5.40 eV (4.4 across c and 6.9 along c). The plasmon is given for light polarised along c, where the crystal conducts best. That polarisation's ε₁ first rises through zero at 2.16 eV, but with an ε₂ of 14 that is too damped to count as a plasmon. The lowest zero that is sharp, or has little loss, is the plasmon at 9.42 eV.", "Up to 8 eV, the mean ε₂ of the transitions between bands has a local peak of 12 at 3.1 eV. For light polarised along c, the ε₂ of the transitions between bands is already over 1 at 0.3 eV, the lowest energy that is looked at, so no onset is given. A clear window, in which it stays under 1 just above the plasmon, is looked for only where the plasmon lies under 5 eV.", "At 633 nm, depending on the polarisation, it reflects 47% across c and 52% along c, a contrast of 5 points.", "The absorption of a small sphere of it in water has no strong, clear peak between 0.5 and 5 eV, but rises to 45 μm² per μm³ by 5 eV. The sphere's plasmon needs ε₁ near −3.5 and a small ε₂.", "From 4.34 eV to 5.99 eV, ε₁ is negative for one polarisation and positive for another, and that is the widest of several such stretches. But to count as hyperbolic it has to be larger in size than ε₂ in both, and no such range is 0.05 eV wide. Within that stretch it comes nearest at 4.80 eV, where ε is 3.1 + 7.3i across c and −3.4 + 12i along c."]}, "run_times": {"this_property": ["r²SCAN single point with independent-particle optics (5 atoms, 768 k-points, 384-point k-mesh for the optics, 76 bands, k·p interpolation between the k-points): 55 s on 4 vCPUs (Intel Xeon)."]}}